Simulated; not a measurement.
{"formula": "La11Zn4In9", "space_group": "Cmmm", "property": "electric field gradients and quadrupole couplings", "method": {"name": "r²SCAN", "program": "dft", "known_error": "In our tests on 74 crystals, none a known magnet or with a U, 83 quadrupole couplings lay typically 10% from the measured ones, but small ones can be far off, and in four salts with nearly degenerate d orbitals Fe's Mössbauer splittings were mostly 1.6 to 3 times too large."}, "notes": ["The gradients are for atoms at rest. Vzz is the tensor's principal value of largest size. A coupling is the size of eQVzz/h, for the isotope's tabulated quadrupole moment Q (Stone, IAEA, INDC(NDS)-0833, 2021). A site's number counts its element's sites in the structure's order.", "Spin–orbit coupling is left out, which can move the gradients at and beside In. In our tests it moved some heavy elements' by next to nothing, and Bi's in Bi₂Se₃ by over half.", "The gradients are those of the magnetic state, whose order, uneven filling of the orbitals or slight distortion can give a site a gradient or an asymmetry that the structure's symmetry forbids. Where it makes a site's atoms differ, the largest is given. An NQR line leaves out the hyperfine field of that order, which would split it."], "caution": "Some of these results are doubtful; see the notes after them.", "structure": {"cell": {"a": 15.208, "b": 22.824, "c": 3.948}, "sites": [["La", "2a", 0, 0, 0], ["La", "4g", 0.3044, 0, 0], ["La", "4i", 0, 0.163, 0], ["La", "4i", 0, 0.3715, 0], ["La", "8p", 0.2353, 0.177, 0], ["Zn", "8q", 0.1541, 0.398, 0.5], ["In", "2c", 0.5, 0, 0.5], ["In", "8q", 0.1017, 0.2676, 0.5], ["In", "8q", 0.148, 0.0717, 0.5]], "relaxed_in": "r²SCAN", "starting_structure": "a calculated one from the Alexandria database"}, "values": {"sites": {"La1": {"Vzz_1e21_V_per_m2": 10.8, "asymmetry": 0.05, "isotope": "139La", "quadrupole_coupling_size_MHz": 53.7, "highest_NQR_line_MHz": 11.5}, "La2": {"Vzz_1e21_V_per_m2": -4.81, "asymmetry": 0.7, "isotope": "139La", "quadrupole_coupling_size_MHz": 23.9, "highest_NQR_line_MHz": 4.86}, "La3": {"Vzz_1e21_V_per_m2": 7.76, "asymmetry": 0.23, "isotope": "139La", "quadrupole_coupling_size_MHz": 38.6, "highest_NQR_line_MHz": 8.24}, "La4": {"Vzz_1e21_V_per_m2": -4.72, "asymmetry": 0.69, "isotope": "139La", "quadrupole_coupling_size_MHz": 23.5, "highest_NQR_line_MHz": 4.78}, "La5": {"Vzz_1e21_V_per_m2": 10.1, "asymmetry": 0.45, "isotope": "139La", "quadrupole_coupling_size_MHz": 50.2, "highest_NQR_line_MHz": 10.5}, "Zn": {"Vzz_1e21_V_per_m2": -1.41, "asymmetry": 0.72, "isotope": "67Zn", "quadrupole_coupling_size_MHz": 4.16, "highest_NQR_line_MHz": 1.15}, "In1": {"Vzz_1e21_V_per_m2": 2.77, "asymmetry": 0.35, "Vzz_axis": "along c", "isotope": "115In", "quadrupole_coupling_size_MHz": 51.7, "highest_NQR_line_MHz": 8.53}, "In2": {"Vzz_1e21_V_per_m2": 5.92, "asymmetry": 0.89, "Vzz_axis": "along c", "isotope": "115In", "quadrupole_coupling_size_MHz": 111, "highest_NQR_line_MHz": 17.2}, "In3": {"Vzz_1e21_V_per_m2": -4.57, "asymmetry": 0.64, "Vzz_axis": "at 22° to its shortest bond (to Zn)", "isotope": "115In", "quadrupole_coupling_size_MHz": 85.4, "highest_NQR_line_MHz": 13.8}}}, "ground_state": {"method": "r²SCAN", "program": "dft", "energy_above_hull_meV_per_atom": 33, "magnetic_order": "ferromagnetic", "kind_of_order_is_decided_in_this_method": false}, "notes_on_the_results": {"notes": ["By Löwdin's projections, In1's p orbital along the axis of Vzz holds 0.73 electrons, and the two across it 0.87 each on average; In2's p orbital along the axis of Vzz holds 0.70 electrons, and the two across it 0.80 each on average; In3's p orbital along the axis of Vzz holds 0.86 electrons, and the two across it 0.72 each on average. These counts move charge from anions to cations, so they compare only between sites with like neighbours, and to about 0.03 electron. In our tests an imbalance of under 0.2 electron followed the gradient poorly.", "At La1, La2, La3, La4, La5 and Zn, a coarser mesh of k-points may change the gradient by up to a quarter, or by 0.04 × 10²¹ V/m² where it is small.", "Where the asymmetry is near 1, Vzz's sign and axis say little.", "The remaining notes are on the crystal's structure and ground state.", "The magnetic order is undecided, since a rougher run with opposed spins, which are slight within the atomic spheres, ended near or below parallel spins and wasn't followed up. DFT often gives a metal weak moments that the real one lacks, so this one's may not be real."]}, "run_times": {"this_property": ["r²SCAN single point with electric field gradients, 2 runs (24 atoms, spin-polarised): 3.5 min (168 k-points) and 6.1 min (264 k-points) on 16 vCPUs (Intel Xeon).", "r²SCAN single point (24 atoms, 168 k-points, spin-polarised): 5.7 min on 16 vCPUs (Intel Xeon).", "Together these used 4.1 vCPU-hours."]}}